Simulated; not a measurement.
{"formula": "Tl2MnGeBr6", "space_group": "R-3", "property": "Bader charges", "method": {"name": "r²SCAN+U+rVV10 (U = 1.7 eV on Mn), with Bader's analysis of the density", "program": "our DFT code", "known_error": "In our tests on over 100 crystals, our DFT code's and VASP's mean charges of an element differed by 0.01 e in the median, and by about 0.3 e at most, in perchlorates, where our DFT code's match a calculation with all the electrons."}, "notes": ["A Bader charge is not an oxidation state: in a salt it's usually smaller, and in an alloy it also counts how the atoms share the space.", "Our own script averages the atoms' charges, and gives any maximum of the density on a bond between two like atoms of a non-metal or metalloid to those atoms.", "The values leave out spin–orbit coupling.", "The remaining notes are on the crystal's structure and ground state.", "In our tests on five chlorides and bromides, the gap in r²SCAN with a U was up to 1.5 eV too narrow.", "r²SCAN+U+rVV10 can choose the wrong magnetic order, or give one to a crystal that really has none."], "values": {"mean_charges_e": {"Tl": 0.74, "Mn": 1.35, "Ge": 1.04, "Br": -0.64}, "mean_basin_volumes_Å3": {"Tl": 32.8, "Mn": 12.0, "Ge": 16.9, "Br": 34.5}}, "structure": {"cell": {"a": 7.622, "c": 17.997}, "sites": [["Tl", "6c", 0, 0, 0.2464], ["Mn", "3a", 0, 0, 0], ["Ge", "3b", 0, 0, 0.5], ["Br", "18f", 0.0082, 0.4354, 0.7494]], "relaxed_in": "r²SCAN+U+rVV10 (U = 1.7 eV on Mn)", "starting_structure": "a calculated one from the Alexandria database"}, "ground_state": {"method": "r²SCAN+U+rVV10", "program": "our DFT code", "energy_above_hull_meV_per_atom": 48, "magnetic_order": "antiferromagnetic"}, "run_times": {"this_property": ["Our DFT code, r²SCAN+U+rVV10 single point with Bader charges (20 atoms, 108 k-points, spin-polarised): 99 s on 16 vCPUs (Intel Xeon)."]}}